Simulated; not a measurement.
{"title": "AlCl₃(g) + NH₂* → NH(AlCl₂)* + HCl(g), at a surface In atom on otherwise H-covered InN(0001)", "sort": "exchange with a surface group", "process": "epitaxy on InN from the vapour, or its doping, pretreatment or contamination", "equation": "AlCl₃(g) + NH₂* → NH(AlCl₂)* + HCl(g)", "surface": "H-covered InN(0001): the face that ends in In. Three top atoms in four bear H, except at the reacting site. The site is two neighbouring top atoms (In and In), of which the first bears NH₂ and the second H. The step takes place at the first of those two atoms. In the equation, * marks a group on the surface.", "molecules": ["aluminium trichloride"], "series": [{"series": "exchange with a surface group, as the crystal changes (reaction: AlCl₃(g) + NH₂* → NH(AlCl₂)* + HCl(g); face: (0001); cover of the other sites: H; other atom's group: H)", "what_changes": "the crystal", "here": "InN, at a surface In atom, with one top atom in four uncovered"}, {"series": "exchange with a surface group, as the reaction changes (crystal: InN; face: (0001); cover of the other sites: H; other atom's group: H; at a surface In atom, with one top atom in four uncovered)", "what_changes": "the reaction", "here": "AlCl₃(g) + NH₂* → NH(AlCl₂)* + HCl(g)"}], "method": {"slab": "The slab has 8 atomic layers, and was built at the bulk's r²SCAN+rVV10 lattice constants. Its lowest two layers are held, as is the underside's ending of H on three dangling bonds in four and BF₃ on the fourth. The top's reconstruction and cover were chosen, and weren't tested against others. For this record DFT relaxed all but the 45 held atoms of the slab's 128 (In₄₈B₃N₄₉H₁₉F₉), in a periodic cell of 12.25 by 12.25 Å at 120° (1.30 nm²) that is 27.5 Å high.", "dft": "Plane-wave PAW DFT in our DFT code, with a cutoff of 570 eV (around which the plane waves fade out), a 2×2 mesh of k-points shifted from Γ by 0.5 and 0.5 of a step, Gaussian smearing of 0.02 eV and a dipole correction. Each gas is one molecule in a box, at the same cutoff. Structures were converged on r²SCAN+rVV10's own forces, to 0.03 eV/Å unless a doubt says otherwise, by our optimiser, in which a learned potential only chooses the next point. Each energy is then a single point with a search for lower electronic states, magnetic ones included. The values in HSE06-D3(BJ), rev-vdW-DF2, RPBE and ωB97M-V are such single points on r²SCAN+rVV10's structures, and not those methods' own minima or saddles. RPBE has no dispersion term, so can put a state that dispersion binds, as it does a large adsorbed molecule, far too high.", "search": "Paths were searched with the potential PET-MAD (PET-MAD-S 1.6, learned from r²SCAN without spin), with D3(BJ) added. From 2 choices of reacting atoms it relaxed 144 poses with the bonds half made, tried to climb from 25 of them to saddles, and drove the bonds from 26 other starts, and found 5 paths, repeats included. 5 of the lowest paths were then tried in DFT. The record gives one that runs downhill from the gas if there is one, and otherwise the lowest, preferring those without side reactions. Each saddle has a negative curvature in DFT, and was followed down on both sides. A lower path, or another reaction altogether, may exist. Any barrier between the gas and the path's start wasn't searched for in DFT.", "zero_point_terms": "They are harmonic, from the vibrations of 12 atoms at and around the reacting bonds, with all the others held. Each is for r²SCAN+rVV10's own states, and needn't suit a method whose value is between others.", "warnings": "The optimiser's points go through the program's interface for dynamics, which can warn of a trajectory's energy whenever the search jumps to an unrelated structure. A real change of electronic state at a given structure shows against its single point, and is then listed as a doubt."}, "known_errors": ["This sort of step hasn't been checked against measurements. Where 17 of our saddles' energies from the gas were set against experiments, mostly for small molecules on silicon and metals, r²SCAN+rVV10 was off by 0.38 eV on average (70% of their mean size), and too low in 16. On the same structures the error was 0.30 eV (55%) in rev-vdW-DF2, 0.28 eV (51%) in RPBE.", "In 94 random steps of this kind, a second search with two to four times the tries found a path more than 0.1 eV lower, or one with no barrier, in 6, where barriers averaged 1.0 eV. Six slower ones hadn't ended, and neither search can find a mechanism that wasn't among its routes.", "On our structures, mostly of non-metals, VASP's single points repeated 133 of r²SCAN+rVV10's barriers to 0.008 eV on average (1% of their mean size), and 159 reaction energies to 0.012 eV (1%). A finer k-mesh moved such values by under 0.01 eV on average (under 1%), and by 0.17 eV at most.", "Energies are electronic ones, extrapolated to no smearing, with no zero-point, thermal or entropy terms and no spin–orbit coupling. They hold for this slab and coverage, and the slab's size wasn't varied for this case."], "doubts": ["Some of these results are doubtful; see the notes after them."], "reacting_bonds": {"site_and_mechanism": "the two bonds swap partners", "bonds_to_form": ["Al129–N126", "Cl130–H128"], "bonds_to_break": ["N126–H128"], "bonds_free_to_break_or_stay": ["Al129–Cl130"]}, "outcome": "Two saddles were found on the path. The path's largest rise is from intermediate 1 to the products apart.", "values": [{"quantity": "barrier, for a later part of the step", "definition": "The energy of saddle 2 less that of intermediate 1. It's the path's largest rise from a minimum to a later saddle.", "eV": {"r²SCAN+rVV10": 2.74, "HSE06-D3(BJ)": 2.76, "rev-vdW-DF2": 2.53, "RPBE": 2.29}, "agreement": "The slab's 3 methods with dispersion span 0.23 eV, or 8% of r²SCAN+rVV10's value.", "zero_point_term_to_add_eV": {"r²SCAN+rVV10": -0.18}}, {"quantity": "saddle's energy from the gas, for a later part of the step", "definition": "The energy of saddle 2 less that of the reactants apart. It's negative where the saddle lies below the gas's level.", "eV": {"r²SCAN+rVV10": -0.45, "HSE06-D3(BJ)": -0.68, "rev-vdW-DF2": -0.3, "RPBE": 0.4}, "agreement": "The slab's 3 methods with dispersion agree on the sign, and span 0.38 eV, or 84% of r²SCAN+rVV10's value. RPBE, without dispersion, has the opposite sign to r²SCAN+rVV10.", "zero_point_term_to_add_eV": {"r²SCAN+rVV10": -0.13}}, {"quantity": "reverse barrier, for a part of the step, out of an earlier well", "definition": "The energy of saddle 1 less that of intermediate 1. It's the largest such rise on the way back from the path's end. Intermediate 1 comes before the step's own change is complete, and from the path's end back to it the largest rise is only 0.03 eV in r²SCAN+rVV10.", "eV": {"r²SCAN+rVV10": 0.68, "HSE06-D3(BJ)": 0.71, "rev-vdW-DF2": 0.64, "RPBE": 0.62}, "agreement": "The slab's 3 methods with dispersion span 0.07 eV, or 10% of r²SCAN+rVV10's value.", "zero_point_term_to_add_eV": {"r²SCAN+rVV10": -0.06}}, {"quantity": "largest rise", "definition": "Each method's own largest rise from one state to a later one, between the reactants and the products, among the states that it calculated. In r²SCAN+rVV10 it's from intermediate 1 to the products apart.", "eV": {"r²SCAN+rVV10": 2.95, "HSE06-D3(BJ)": 2.99, "rev-vdW-DF2": 2.7, "RPBE": 2.29}, "agreement": "The slab's 3 methods with dispersion span 0.29 eV, or 10% of r²SCAN+rVV10's value.", "zero_point_term_to_add_eV": {"r²SCAN+rVV10": -0.21}}, {"quantity": "adsorption energy", "definition": "The energy of the adsorbed complex less that of the reactants apart. It's negative where the gas binds. The value includes a change of the surface's own, in which In6–N126 parted. Only places near the reacting sites were searched.", "eV": {"r²SCAN+rVV10": -2.54, "HSE06-D3(BJ)": -2.76, "rev-vdW-DF2": -2.28, "RPBE": -1.55}, "agreement": "The slab's 3 methods with dispersion agree on the sign, and span 0.48 eV, or 19% of r²SCAN+rVV10's value. RPBE, without dispersion, has the same sign as r²SCAN+rVV10.", "zero_point_term_to_add_eV": {"r²SCAN+rVV10": 0.05}}, {"quantity": "reaction energy", "definition": "The energy of the products apart less that of the reactants apart. It's negative where the step releases energy. The surface after was relaxed from this path's end, and may not be in its lowest form.", "eV": {"r²SCAN+rVV10": -0.24, "HSE06-D3(BJ)": -0.44, "rev-vdW-DF2": -0.13, "RPBE": 0.34}, "agreement": "The slab's 3 methods with dispersion agree on the sign, and span 0.31 eV, or 129% of r²SCAN+rVV10's value. RPBE, without dispersion, has the opposite sign to r²SCAN+rVV10.", "zero_point_term_to_add_eV": {"r²SCAN+rVV10": -0.16}}, {"quantity": "reaction energy before anything leaves", "definition": "The energy of the path's end less that of the reactants apart.", "eV": {"r²SCAN+rVV10": -0.48, "HSE06-D3(BJ)": -0.71, "rev-vdW-DF2": -0.33, "RPBE": 0.38}, "agreement": "The slab's 3 methods with dispersion agree on the sign, and span 0.38 eV, or 79% of r²SCAN+rVV10's value. RPBE, without dispersion, has the opposite sign to r²SCAN+rVV10.", "zero_point_term_to_add_eV": {"r²SCAN+rVV10": -0.12}}, {"quantity": "desorption energy of what leaves", "definition": "The energy of the products apart less that of the path's end. It includes the surface's relaxation afterwards, and no barrier to it was searched for.", "eV": {"r²SCAN+rVV10": 0.24, "HSE06-D3(BJ)": 0.26, "rev-vdW-DF2": 0.2, "RPBE": -0.03}, "agreement": "The slab's 3 methods with dispersion agree on the sign, and span 0.06 eV, or 25% of r²SCAN+rVV10's value.", "zero_point_term_to_add_eV": {"r²SCAN+rVV10": -0.04}}], "notes": ["No rate is given, since the barrier or the vibrations that were calculated don't support one."], "states": {"about": "All of these are r²SCAN+rVV10's, unless a key names another method. An atom's number is its place in the cell, and a bonded neighbour is any atom within about 1.3 times the sum of the covalent radii, which at a saddle can be a mere contact. Energies count from the surface before the step, with any arriving gas far away. An imaginary wavenumber is from DFT's curvature along a direction that the optimiser's model gave, so its size is a lower limit. Stiff vibrations are the harmonic ones above 1300 cm⁻¹, of the atoms around the reacting bonds alone. A slab's gap and edges are those of the whole thin slab at its k-points, surface states and underside included, so they aren't the material's own. Those points omit Γ, so they can overstate even the slab's gap, and serve only to compare states. Where a molecule has no bound empty level, its LUMO is a state of its box. The dipole is the whole cell's, and is positive where its positive end is on top.", "in_order": [{"state": "the surface before the step", "is": "a minimum", "lengths_Å": {"N126–H128": 1.02}, "stiff_vibrations_per_cm": [1536, 1753, 3425, 3518], "bonded_neighbours_Å": {"N126": "H128 1.02, H127 1.02, In6 2.28, In1 2.28", "H128": "N126 1.02"}, "bader_charges_e": {"N126": -1.27, "H128": 0.39}, "gap_eV": {"r²SCAN+rVV10": 1.36, "HSE06-D3(BJ)": 1.98}, "band_edges_from_the_vacuum_eV": {"r²SCAN+rVV10": {"highest_filled": -6.23, "lowest_empty": -4.87}, "HSE06-D3(BJ)": {"highest_filled": -6.67, "lowest_empty": -4.68}}, "dipole_e_Å": 1.06}, {"state": "the arriving gas", "is": "a molecule of AlCl₃", "lengths_Å": {"Al129–Cl130": 2.07}, "bonded_neighbours_Å": {"Al129": "Cl131 2.07, Cl132 2.07, Cl130 2.07", "Cl130": "Al129 2.07"}, "bader_charges_e": {"Al129": 2.44, "Cl130": -0.81}, "homo_lumo_gap_eV": {"r²SCAN+rVV10": 6.51, "HSE06-D3(BJ)": 7.14}}, {"state": "the adsorbed complex", "is": "a minimum off the path, the lowest that was found with the gas whole, which may lie at another site", "energy_eV": -2.54, "lengths_Å": {"Al129–Cl130": 2.1, "Al129–N126": 1.9, "Cl132–In6": 2.56}, "stiff_vibrations_per_cm": [1552, 1785, 3387, 3453], "bonded_neighbours_Å": {"In6": "N16 2.12, N17 2.13, N20 2.14, Cl132 2.56", "N126": "H127 1.02, H128 1.02, Al129 1.90, In1 2.23", "Al129": "N126 1.90, Cl130 2.10, Cl131 2.10, Cl132 2.27", "Cl130": "Al129 2.10", "Cl132": "Al129 2.27, In6 2.56"}, "bader_charges_e": {"In6": 1.55, "N126": -1.48, "Al129": 2.48, "Cl130": -0.83, "Cl132": -0.76, "sum over the atoms from the gas": 0.07}, "gap_eV": {"r²SCAN+rVV10": 1.37, "HSE06-D3(BJ)": 2.0}, "dipole_e_Å": 0.36, "other_bonds_since_the_reactants": "In6–Cl132 formed, and In6–N126 parted"}, {"state": "the path's start", "is": "a minimum", "energy_eV": -3.11, "lengths_Å": {"Al129–N126": 1.87, "Cl130–H128": 3.81, "N126–H128": 1.02, "Al129–Cl130": 4.69}, "stiff_vibrations_per_cm": [1567, 1767, 3326, 3442], "bonded_neighbours_Å": {"N126": "H128 1.02, H127 1.03, Al129 1.87, In6 2.24", "H128": "N126 1.02", "Al129": "H119 1.67, N126 1.87, Cl131 2.08, Cl132 2.20", "Cl130": "In10 2.43"}, "bader_charges_e": {"N126": -1.53, "H128": 0.41, "Al129": 2.45, "Cl130": -0.66, "sum over the atoms from the gas": 0.21}, "gap_eV": {"r²SCAN+rVV10": 1.38, "HSE06-D3(BJ)": 2.0}, "dipole_e_Å": 0.67, "other_bonds_since_the_reactants": "In1–Cl132, In5–H121, In10–Cl130 and H119–Al129 formed, and In1–N126 and In8–H121 parted"}, {"state": "saddle 1", "is": "a saddle", "energy_eV": -2.51, "lengths_Å": {"Al129–N126": 1.87, "Cl130–H128": 3.73, "N126–H128": 1.02, "Al129–Cl130": 4.79}, "angles_deg": {"H128–N126–Al129": 110, "Cl130–Al129–N126": 33, "N126–H128–Cl130": 62, "Al129–Cl130–H128": 30}, "imaginary_wavenumber_per_cm": 337, "stiff_vibrations_per_cm": [1571, 3328, 3448], "bonded_neighbours_Å": {"N126": "H128 1.02, H127 1.03, Al129 1.87, In6 2.24", "H128": "N126 1.02", "Al129": "H119 1.67, N126 1.87, Cl131 2.08, Cl132 2.20", "Cl130": "In10 2.42"}, "bader_charges_e": {"N126": -1.53, "H128": 0.41, "Al129": 2.45, "Cl130": -0.66}, "gap_eV": {"r²SCAN+rVV10": 1.41, "HSE06-D3(BJ)": 2.03}, "dipole_e_Å": 0.72, "other_bonds_since_the_reactants": "In1–Cl132, In5–H121, In10–Cl130 and H119–Al129 formed, and In1–N126 and In8–H121 parted"}, {"state": "intermediate 1", "is": "a minimum", "energy_eV": -3.19, "lengths_Å": {"Al129–N126": 1.87, "Cl130–H128": 3.63, "N126–H128": 1.02, "Al129–Cl130": 4.92}, "stiff_vibrations_per_cm": [1563, 1739, 3344, 3455], "bonded_neighbours_Å": {"N126": "H128 1.02, H127 1.03, Al129 1.87, In6 2.24", "H128": "N126 1.02", "Al129": "H119 1.67, N126 1.87, Cl131 2.08, Cl132 2.21", "Cl130": "In10 2.40"}, "bader_charges_e": {"N126": -1.52, "H128": 0.41, "Al129": 2.46, "Cl130": -0.66}, "gap_eV": {"r²SCAN+rVV10": 1.39, "HSE06-D3(BJ)": 2.01}, "dipole_e_Å": 0.65, "other_bonds_since_the_reactants": "In1–Cl132, In10–Cl130 and H119–Al129 formed, and In1–N126 parted"}, {"state": "saddle 2", "is": "a saddle", "energy_eV": -0.45, "lengths_Å": {"Al129–N126": 1.77, "Cl130–H128": 1.29, "N126–H128": 2.69, "Al129–Cl130": 3.59}, "angles_deg": {"H128–N126–Al129": 91, "Cl130–Al129–N126": 71, "N126–H128–Cl130": 116, "Al129–Cl130–H128": 64}, "imaginary_wavenumber_per_cm": 251, "stiff_vibrations_per_cm": [1784, 2844, 3548], "bonded_neighbours_Å": {"N126": "H127 1.01, Al129 1.77, In6 2.06", "H128": "Cl130 1.29", "Al129": "H119 1.77, N126 1.77, Cl131 2.09, Cl132 2.26", "Cl130": "H128 1.29"}, "bader_charges_e": {"N126": -1.73, "H128": 0.31, "Al129": 2.46, "Cl130": -0.33}, "gap_eV": {"r²SCAN+rVV10": 1.08, "HSE06-D3(BJ)": 1.83}, "dipole_e_Å": 0.37, "other_bonds_since_the_reactants": "In1–Cl132 and H119–Al129 formed, and In1–N126 parted"}, {"state": "the path's end", "is": "a minimum", "energy_eV": -0.48, "lengths_Å": {"Al129–N126": 1.76, "Cl130–H128": 1.3, "N126–H128": 3.3, "Al129–Cl130": 3.53}, "stiff_vibrations_per_cm": [1793, 2650, 3544], "bonded_neighbours_Å": {"N126": "H127 1.01, Al129 1.76, In6 2.05", "H128": "Cl130 1.30", "Al129": "N126 1.76, H119 1.77, Cl131 2.09, Cl132 2.27", "Cl130": "H128 1.30"}, "bader_charges_e": {"N126": -1.73, "H128": 0.31, "Al129": 2.46, "Cl130": -0.34}, "gap_eV": {"r²SCAN+rVV10": 0.99, "HSE06-D3(BJ)": 1.74}, "dipole_e_Å": 0.36, "other_bonds_since_the_reactants": "In1–Cl132 and H119–Al129 formed, and In1–N126 parted"}, {"state": "the surface after the step", "is": "a minimum", "lengths_Å": {"Al129–N126": 1.76}, "stiff_vibrations_per_cm": [1784, 3557], "bonded_neighbours_Å": {"N126": "H127 1.01, Al129 1.76, In6 2.06", "Al129": "H119 1.75, N126 1.76, Cl131 2.09, Cl132 2.27"}, "bader_charges_e": {"N126": -1.73, "Al129": 2.46}, "gap_eV": {"r²SCAN+rVV10": 1.07, "HSE06-D3(BJ)": 1.82}, "band_edges_from_the_vacuum_eV": {"r²SCAN+rVV10": {"highest_filled": -6.67, "lowest_empty": -5.6}, "HSE06-D3(BJ)": {"highest_filled": -7.27, "lowest_empty": -5.45}}, "dipole_e_Å": 0.53, "other_bonds_since_the_reactants": "In1–Cl132 and H119–Al129 formed, and In1–N126 parted"}, {"state": "the leaving gas", "is": "a molecule of HCl", "lengths_Å": {"Cl130–H128": 1.28}, "stiff_vibrations_per_cm": [2971], "bonded_neighbours_Å": {"H128": "Cl130 1.28", "Cl130": "H128 1.28"}, "bader_charges_e": {"H128": 0.29, "Cl130": -0.29}, "homo_lumo_gap_eV": {"r²SCAN+rVV10": 7.77, "HSE06-D3(BJ)": 8.29}}]}, "structures": {"about": "Positions in Å of the reacting groups and the atoms that hold them, with the vacuum along +z. The slab is periodic in its plane, so two bonded atoms may be printed a cell apart. The minima and saddles are r²SCAN+rVV10's.", "the path's start": "In1 4.06 -0.05 17.04; In6 4.04 3.53 17.14; In10 4.09 7.09 17.21; H119 6.74 1.98 19.02; N126 4.22 3.34 19.36; H127 4.43 4.29 19.68; H128 3.27 3.16 19.68; Al129 5.39 2.03 20.01; Cl130 4.78 6.64 19.50; Cl131 6.04 2.25 21.97; Cl132 4.31 0.14 19.66", "saddle 1": "In1 4.04 -0.04 17.03; In6 4.08 3.56 17.15; In10 4.12 7.08 17.23; H119 6.77 2.00 18.97; N126 4.27 3.36 19.37; H127 4.47 4.31 19.70; H128 3.32 3.17 19.70; Al129 5.45 2.04 19.99; Cl130 4.47 6.71 19.60; Cl131 6.16 2.25 21.93; Cl132 4.35 0.16 19.66", "saddle 2": "In1 4.09 -0.02 17.10; In6 4.07 3.54 17.29; In10 4.08 7.09 16.89; H119 6.83 1.75 19.04; N126 4.39 3.28 19.31; H127 4.12 4.06 19.90; H128 2.23 2.40 20.65; Al129 5.39 2.02 20.04; Cl130 2.36 2.32 21.93; Cl131 6.27 2.02 21.93; Cl132 4.43 0.01 19.64", "the path's end": "In1 4.09 -0.02 17.10; In6 4.07 3.53 17.29; In10 4.08 7.09 16.90; H119 6.80 1.76 19.05; N126 4.45 3.33 19.30; H127 3.87 3.89 19.91; H128 1.73 1.99 20.61; Al129 5.35 2.01 20.05; Cl130 2.28 2.17 21.78; Cl131 6.18 1.95 21.96; Cl132 4.41 -0.02 19.63"}, "notes_on_the_results": {"doubts": ["As relaxed, the surface differs from the surface as it was built and described: it has gained 1 In–N bond.", "At the path's start Al129–Cl130 parted already. No saddle was located for that, and one may lie higher.", "By the path's start, In5–H121 formed too. The equation doesn't show that, and the energies include it.", "By saddle 1, In8–H121 parted too. The equation doesn't show that, and the energies include it.", "At saddle 2 none of the step's own bonds is clearly forming or breaking: each is either well beyond a bond's length or little changed by the unstable mode, in which H128 moves most. So it's either a very loose saddle or that of another motion on the way, such as a group's turning. Values that rest on it are this path's, and a better path may lie lower.", "The barrier counts from a well 0.65 eV below the whole adsorbed gas, in which a ligand has passed to the surface (In10–Cl130 formed). It isn't that of a direct exchange."]}, "run_times": ["relaxations with the learned potential PET-MAD and D3(BJ) (128 atoms): 89 s on 8 vCPUs (Intel Xeon).", "search for the step's paths with the learned potential PET-MAD and D3(BJ) (132 atoms): 6,879 s on 16 vCPUs (Intel Xeon).", "r²SCAN+rVV10 relaxation in our DFT code, with the learned potential PET-MAD choosing the steps, 3 runs (128 to 132 atoms): 83 to 150 s each on 16 vCPUs (AMD EPYC, Intel Xeon 6975P-C).", "r²SCAN+rVV10 single point in our DFT code, with a search for lower electronic states, 8 runs (128 to 132 atoms): 183 to 376 s each on 16 vCPUs (AMD EPYC, Intel Xeon, Intel Xeon 6975P-C).", "r²SCAN+rVV10 relaxation of a molecule in our DFT code, with the learned potential PET-MAD choosing the steps, 2 runs (2 to 4 atoms): 21 to 28 s each on 8 vCPUs (AMD EPYC, Intel Xeon).", "r²SCAN+rVV10 single point of a molecule in our DFT code, with a search for lower electronic states, 2 runs (2 to 4 atoms): 21 to 38 s each on 8 vCPUs (AMD EPYC 9755, Intel Xeon).", "r²SCAN+rVV10 search for saddles and their ends in our DFT code, with the learned potential PET-MAD choosing the steps, 3 runs (132 atoms): 3,063 to 6,905 s each on 16 vCPUs (AMD EPYC, Intel Xeon).", "rev-vdW-DF2 single point of a molecule in our DFT code, with a search for lower electronic states, 2 runs (2 to 4 atoms): 16 to 29 s each on 8 vCPUs (AMD EPYC 9755).", "RPBE single point of a molecule in our DFT code, with a search for lower electronic states, 2 runs (2 to 4 atoms): 8 to 13 s each on 8 vCPUs (AMD EPYC, AMD EPYC 9755).", "HSE06-D3(BJ) single point of a molecule in our DFT code, with a search for lower electronic states, 2 runs (2 to 4 atoms): 15 to 20 s each on 8 vCPUs (AMD EPYC, AMD EPYC 9755).", "rev-vdW-DF2 single point in our DFT code, with a search for lower electronic states, 2 runs (128 to 132 atoms): 173 to 276 s each on 16 vCPUs (AMD EPYC, Intel Xeon).", "RPBE single point in our DFT code, with a search for lower electronic states, 2 runs (128 to 132 atoms): 93 to 115 s each on 16 vCPUs (AMD EPYC).", "HSE06-D3(BJ) single point in our DFT code, with a search for lower electronic states, 2 runs (128 to 132 atoms): 32 to 39 s each on one H100.", "rev-vdW-DF2 single points on 6 structures in our DFT code, with a search for lower electronic states (132 atoms): 823 s on 16 vCPUs (AMD EPYC).", "RPBE single points on 6 structures in our DFT code, with a search for lower electronic states (132 atoms): 1,055 s on 16 vCPUs (Intel Xeon).", "HSE06-D3(BJ) single points on 6 structures in our DFT code, with a search for lower electronic states (132 atoms): 180 s on one H100.", "r²SCAN+rVV10 force constants by finite differences in our DFT code, 8 runs (128 to 132 atoms): 1,719 to 4,046 s each on 16 vCPUs (AMD EPYC 9755, Intel Xeon).", "r²SCAN+rVV10 force constants by finite differences in our DFT code, 2 runs (2 to 4 atoms): 30 to 107 s each on 8 vCPUs (AMD EPYC, Intel Xeon).", "ωB97M-V single point in our DFT code, with a search for lower electronic states (132 atoms): 80 s on one H100."]}